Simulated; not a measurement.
{"formula": "FeNi2Zn", "space_group": "Pmmm", "property": "band gap", "method": {"name": "HSE06, without phonons or spin–orbit coupling", "program": "dft", "known_error": "In our tests HSE06 closed several narrow gaps, of up to 0.3 eV, and an optical one of 0.75 eV. A zero can also be false where the real crystal has a lower symmetry."}, "notes": ["The remaining notes are on the crystal's structure and ground state.", "r²SCAN puts the magnetic metals Cr, Fe and Co too low in energy beside many of their compounds, so one that has been made can seem unstable, most of all where that element is among its competing phases.", "r²SCAN can give a metal moments that are too large, or that the real one lacks, and can choose the wrong order."], "caution": "The crystal's structure or ground state is in some doubt; see the notes after the results.", "structure": {"cell": {"a": 2.594, "b": 3.338, "c": 5.298}, "sites": [["Fe", "1a", 0, 0, 0], ["Ni", "2t", 0.5, 0.5, 0.2444], ["Zn", "1c", 0, 0, 0.5]], "relaxed_in": "r²SCAN", "starting_structure": "a calculated one from the Alexandria database"}, "values": {"band_gap_eV": 0.0}, "ground_state": {"method": "r²SCAN", "program": "dft", "energy_above_hull_meV_per_atom": 34, "band_gap_eV": 0.0, "magnetic_order": "ferromagnetic", "kind_of_order_is_decided_in_this_method": false}, "notes_on_the_results": {"notes": ["Neither spin has a gap at the Fermi level in HSE06.", "The remaining notes are on the crystal's structure and ground state.", "Another structure of this formula, one from Alexandria in space group P4/mmm, lies 7 meV per atom below the crystal.", "The magnetic order is undecided, since the lowest states are too close to rank with confidence."]}, "run_times": {"this_property": ["HSE06 single point with band energies (4 atoms, 440 k-points, bands at 10 k-points, spin-polarised): 38 s on 16 vCPUs (Intel Xeon).", "HSE06 single point (4 atoms, 440 k-points, spin-polarised): 34 s on 16 vCPUs (Intel Xeon).", "Together these used 19 vCPU-minutes."]}}